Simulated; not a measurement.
{"formula": "CaAu2Ga3", "space_group": "C2/m", "property": "relaxed structure and formation energy", "method": {"name": "r²SCAN", "program": "our DFT code", "known_error": "On alloys and other crystals with few anions or none in our tests, it missed measured formation enthalpies by 0.05 eV per atom and volumes by 1.5% on average. Its competing phases and elements may have used any of our builds. Put on one zero, their energies agreed within 0.13 meV per atom in nine of ten, but about one magnetic run in fifty ended in another state."}, "notes": ["The values with spin–orbit coupling rest on a further run, with no atom moved. All the others leave it out. In our tests on six compounds, our DFT code and VASP differed by 0.01 eV per atom on average in the coupling's effect on the formation energy.", "The hull is built from a list of measured and predicted phases of these elements, in the same method. Most of those were relaxed by a learned potential and then loosely by DFT, which in a few left the potential's cell as it was.", "In our tests the cohesive energies of 22 transition metals missed by 0.4 eV per atom on average, and a compound carries its elements' errors in proportion.", "The states at the Fermi level are averaged over about 0.1 eV.", "A label such as Au1 counts that element's sites, in the structure's order.", "The formation energy is relative to fcc Ca, fcc Au and α-Ga.", "Our list of phases has no other structure of this formula, so none was compared."], "caution": "Some of these results are doubtful; see the notes after them.", "structure": {"cell": {"a": 16.706, "b": 4.366, "c": 7.267, "beta": 117.82}, "sites": [["Ca", "4i", 0.1235, 0, 0.0909], ["Au", "4i", 0.2181, 0, 0.7265], ["Au", "4i", 0.4942, 0, 0.7921], ["Ga", "4i", 0.0489, 0, 0.4184], ["Ga", "4i", 0.3188, 0, 0.5274], ["Ga", "4i", 0.3329, 0, 0.1473]], "relaxed_in": "r²SCAN", "before_relaxation": {"source": "a calculated one from the Alexandria database", "space_group": "C2/m", "cell": {"a": 16.161, "b": 4.353, "c": 7.973, "beta": 119.34}, "sites": [["Ca", "4i", 0.129, 0, 0.1117], ["Au", "4i", 0.2044, 0, 0.7098], ["Au", "4i", 0.4947, 0, 0.8166], ["Ga", "4i", 0.0205, 0, 0.3697], ["Ga", "4i", 0.3208, 0, 0.5259], ["Ga", "4i", 0.334, 0, 0.1434]]}}, "values": {"formation_energy_eV_per_atom": -0.484, "energy_above_hull_meV_per_atom": 47, "cohesive_energy_eV_per_atom": 3.39, "band_gap_eV": 0.0, "states_at_fermi_level_per_eV_per_atom": 0.34, "unenhanced_sommerfeld_coefficient_mJ_per_K2_per_mol_of_atoms": 0.81, "density_g_per_cm3": 9.11, "volume_Å3_per_atom": 19.53, "magnetic_order": "none", "formation_energy_with_spin_orbit_eV_per_atom": -0.501, "band_gap_with_spin_orbit_eV": 0.0, "states_at_fermi_level_with_spin_orbit_per_eV_per_atom": 0.34, "dimensions_of_bonding": 3, "is_polar": false, "nearest_neighbours_Å": {"Ga–Ga": 2.42, "Au–Ga": 2.57, "Ca–Ga": 3.08}, "neighbours": {"Ca": "8 Ga at 3.08 to 3.47 Å, 7 Au at 3.13 to 3.66 Å and 1 Ca at 3.70 Å", "Au1": "7 Ga at 2.66 to 2.75 Å and 2 Ca at 3.20 Å", "Au2": "4 Ga (2 at 2.57, 1 at 2.65 and 1 at 2.71 Å), 1 Au at 2.94 Å and 4 Ca (2 at 3.13 and 2 at 3.30 Å)", "Ga1": "3 Ga (1 at 2.42 and 2 at 3.00 Å), 3 Au (2 at 2.57 and 1 at 2.66 Å) and 2 Ca at 3.16 and 3.47 Å", "Ga2": "4 Au (1 at 2.65, 1 at 2.68 and 2 at 2.74 Å), 5 Ga (1 at 2.88, 2 at 3.00 and 2 at 3.06 Å) and 3 Ca (2 at 3.30 and 1 at 3.32 Å) [distorted cuboctahedron]", "Ga3": "4 Au (2 at 2.66, 1 at 2.71 and 1 at 2.75 Å), 1 Ga at 2.88 Å and 3 Ca (2 at 3.08 and 1 at 3.33 Å)"}, "lowest_mixture_of_other_formulas": [{"formula": "Ca2Au3Ga5", "space_group": "Ibam", "share_of_atoms": 0.556, "formation_energy_eV_per_atom": -0.584, "structure_is_from": "Alexandria"}, {"formula": "CaAu2Ga2", "space_group": "P4/nmm", "share_of_atoms": 0.278, "formation_energy_eV_per_atom": -0.605, "structure_is_by_analogy": true}, {"formula": "AuGa2", "space_group": "Fm-3m", "share_of_atoms": 0.167, "formation_energy_eV_per_atom": -0.225, "structure_is_from": "the Materials Project"}], "energy_above_that_mixture_meV_per_atom": 47}, "notes_on_the_results": {"notes": ["DFT reaches this structure both by itself and after a learned potential has taken the relaxation's first steps. No distortion of lower symmetry was looked for, except any that an order of spins or orbitals brings, so the crystal may be unstable against one.", "The crystal's relaxation moved far from the starting structure.", "No lower state came from starting with parallel spins."]}, "run_times": {"relaxation_and_ground_state": ["The learned potential PET-MAD, first guess at the structure, which DFT may not use (12 atoms): 18 s on 4 vCPUs (AMD EPYC).", "Our DFT code, r²SCAN single point, 3 runs (12 atoms): from 18 s (135 k-points, light settings) to 26 s (48 k-points, spin-polarised) on 4 vCPUs (AMD EPYC), summing to 68 s.", "Our DFT code, r²SCAN single point, 3 runs (12 atoms): from 8 s (135 k-points, spin-polarised, light settings) to 15 s (384 k-points) on 16 vCPUs (AMD EPYC), summing to 34 s.", "Our DFT code, r²SCAN relaxation, 5 runs (12 atoms): from 8 s (72 k-points, 5 steps) to 37 s (200 k-points, 10 steps) on 16 vCPUs (AMD EPYC), summing to 1.7 min.", "Our DFT code, r²SCAN single point with band energies (12 atoms, 192 k-points, bands at 282 k-points): 22 s on 16 vCPUs (AMD EPYC).", "Our DFT code, r²SCAN single point with density of states (12 atoms, 80 k-points, 640-point k-mesh for the density of states): 18 s on 16 vCPUs (AMD EPYC).", "Our DFT code, r²SCAN+SOC single point with density of states (12 atoms, 80 k-points, 640-point k-mesh for the density of states): 57 s on 16 vCPUs (AMD EPYC).", "Together these used 67 vCPU-minutes."]}}